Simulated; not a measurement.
{"material": "amorphous C₆₁H₂₆Si₁₃ at 2.072 g/cm³", "nominal_atomic_percent": {"C": 61.0, "H": 26.0, "Si": 13.0}, "how_its_cells_were_made": "Learned potentials (NEPs) cooled 6 melts of about 123 atoms (starting temperature 3600 to 4000 K) at 8.6 to 140 K/ps, at the stated density. Of several coolings of each, the amorphous one of lowest energy was annealed by the learned potential PET-MAD. The amorphous ones were 6 from NEP89. VASP, in r²SCAN+rVV10 without spin, then relaxed each glass's atoms at 0 K. Springs hindered gas molecules from forming while it was hot. The density is an input. So fast a quench leaves far more dangling bonds than a real film has, and the composition may really crystallise or unmix.", "cell": "Number 1 of 6. One cell's values scatter about the glass's.", "atoms_in_the_cell": {"C": 75, "H": 32, "Si": 16}, "structure": {"method": "A learned potential's quench, last relaxed in r²SCAN+rVV10 by our DFT code.", "cubic_cell_side_angstrom": 10.347, "positions_angstrom": {"C": [[0.94, 10.04, 1.6], [4.2, 9.91, 3.16], [9.62, 3.04, 1.85], [5.68, 6.76, 10.12], [0.86, 4.86, 1.36], [10.32, 0.72, 1.62], [4.58, 3.06, 8.76], [9.05, 5.26, 7.26], [2.62, 1.43, 1.4], [2.9, 4.28, 0.08], [6.27, 10.08, 1.43], [3.27, 9.47, 2.24], [1.51, 3.61, 6.56], [2.6, 3.88, 7.42], [9.24, 8.53, 4.1], [7.36, 3.44, 2.72], [6.75, 7.95, 4.4], [4.11, 3.52, 10.0], [8.0, 3.13, 7.09], [8.59, 9.43, 1.28], [8.32, 3.24, 5.62], [9.96, 5.53, 6.3], [5.24, 0.01, 8.93], [5.88, 6.01, 8.98], [1.54, 7.6, 1.65], [8.55, 4.06, 7.89], [2.8, 5.75, 9.94], [6.81, 2.38, 7.51], [0.16, 2.03, 5.44], [9.8, 3.3, 5.17], [0.16, 8.63, 4.96], [8.99, 7.24, 0.33], [10.15, 0.75, 5.08], [5.03, 5.91, 7.8], [3.06, 8.01, 1.87], [8.96, 0.35, 1.68], [6.41, 5.43, 3.55], [1.88, 3.83, 0.89], [1.32, 2.26, 6.17], [1.64, 2.44, 1.28], [8.29, 3.97, 9.35], [3.45, 1.56, 7.06], [0.62, 10.0, 5.42], [6.04, 2.91, 8.57], [9.98, 6.95, 9.54], [6.11, 3.02, 3.26], [4.55, 0.97, 3.47], [7.36, 8.36, 8.27], [1.36, 4.85, 4.44], [5.52, 6.11, 2.51], [3.55, 2.81, 7.69], [4.8, 9.11, 6.18], [8.9, 5.24, 2.5], [9.55, 8.43, 1.08], [6.89, 3.41, 9.71], [0.31, 2.08, 1.57], [6.84, 6.44, 4.65], [9.89, 4.41, 1.88], [6.58, 1.11, 6.83], [4.37, 4.21, 4.64], [5.55, 4.16, 3.94], [9.75, 9.95, 8.69], [5.67, 1.65, 3.0], [7.23, 9.2, 0.97], [6.61, 0.88, 2.17], [7.79, 8.8, 4.43], [2.31, 0.09, 1.68], [1.85, 10.24, 6.08], [2.23, 1.22, 6.42], [0.53, 8.67, 1.48], [7.64, 4.79, 2.88], [7.97, 1.25, 2.06], [8.34, 2.59, 2.24], [0.45, 4.43, 5.68], [8.76, 0.48, 8.9]], "H": [[7.54, 9.86, 4.41], [6.91, 5.75, 8.75], [6.36, 4.17, 10.29], [8.83, 6.35, 0.94], [7.11, 0.95, 5.9], [7.88, 2.42, 5.06], [6.08, 6.96, 2.09], [9.76, 5.97, 9.09], [7.82, 4.13, 5.26], [1.48, 3.92, 3.85], [4.93, 0.86, 9.54], [9.41, 9.22, 3.28], [4.81, 3.4, 0.48], [0.95, 8.27, 4.28], [8.99, 1.49, 9.22], [9.14, 6.28, 2.69], [3.92, 1.45, 4.21], [0.44, 10.25, 8.85], [3.66, 1.71, 1.31], [5.44, 5.22, 7.06], [9.28, 7.54, 3.68], [7.02, 2.56, 0.04], [8.47, 6.12, 7.61], [9.06, 3.34, 9.8], [3.88, 3.25, 4.78], [9.24, 0.6, 4.51], [9.73, 3.44, 4.1], [7.85, 6.2, 4.99], [5.25, 9.92, 1.15], [6.2, 6.25, 5.52], [5.34, 5.41, 1.69], [8.41, 4.93, 9.85]], "Si": [[2.28, 6.91, 6.59], [3.16, 5.56, 8.11], [3.93, 6.9, 3.18], [0.08, 7.34, 6.34], [9.34, 8.2, 8.19], [3.07, 5.5, 4.88], [5.0, 8.67, 4.39], [4.92, 0.42, 7.09], [7.2, 7.81, 10.14], [7.07, 10.23, 8.39], [3.01, 8.98, 6.81], [5.54, 7.88, 7.55], [4.0, 8.93, 8.94], [1.51, 5.94, 2.82], [1.14, 6.38, 0.19], [3.89, 7.27, 0.18]]}}, "density": {"method": "It's an input.", "g_per_cm3": 2.07}, "pressure": {"method": "The static pressure at that density, in r²SCAN+rVV10 by our DFT code.", "known_error": "It was within 1.5 GPa of VASP's in 19 films. It depends on the quench, and isn't a prediction of a deposited film's stress.", "gpa": 0.7}, "thermal_conductivity": {"method": "Calculated by the harmonic theory of Allen and Feldman, in r²SCAN+rVV10 without spin, by our plane-wave PAW DFT code. That relaxed the cell's atoms again at its volume, to 0.003 eV/Å, and found its force constants by perturbation theory, at 500 eV and the k-point (¼, ¼, ¼). They were interpolated to 4×4×4 wavevectors. The long-ranged forces of the Born charges are left out in this cell, and the levels there are smeared by 0.05 eV. A mode's diffusivity sums its couplings to the others by the heat flux, and we gave that sum's delta function a Gaussian's standard deviation of 2.2 meV, which is four spacings of the lower half of the modes. The modes have Bose–Einstein statistics, and the structure is frozen at every temperature. Anharmonicity, the long free paths of sound waves, any electrons' heat and a film's interfaces are left out.", "known_error": "It failed its check, and can read far too low. For 17 films of silicon nitride, silicon and carbon at room temperature, it gave a median 0.7 of the measured value, and 0.4 to 1.0 for eight in ten. It told them apart no better than one constant does. Hydrogenated silicon came out at a third of the measured value, and a bulk diamond-like carbon at under a tenth. Three carbon films read 0.8 to 1.5 at room temperature, and 0.4 to 0.9 at 100 K.", "cautions": ["Some of these results are doubtful; see the notes after them."], "at_300_k_w_per_m_k": 0.985, "along_x_y_and_z_at_300_k_w_per_m_k": [1.23, 1.2, 0.522], "by_temperature_w_per_m_k": {"100 K": 0.394, "150 K": 0.602, "200 K": 0.764, "250 K": 0.889, "300 K": 0.985, "400 K": 1.12, "500 K": 1.2, "600 K": 1.26}, "notes_on_the_results": {"cautions": ["In this cell, halving or doubling the Gaussian changes the value at 100 K by 16%.", "Its response to a field was very uneven, or off by over 10% by the program's estimate, so it was run again without the field."]}}, "run_times": ["r²SCAN+rVV10 relaxation, perturbation theory with a field and Allen–Feldman sums in our DFT code (123 atoms): 661 s on 16 vCPUs (AMD EPYC).", "r²SCAN+rVV10 relaxation, perturbation theory and Allen–Feldman sums in our DFT code (123 atoms): 646 s on 16 vCPUs (AMD EPYC)."]}